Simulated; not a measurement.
{"formula": "TiFe", "space_group": "Pm-3m", "property": "relaxed structure and ground state", "method": {"name": "LDA", "program": "dft", "in_general": "The crystal is relaxed with density functional theory in a plane-wave PAW code, using LDA, the local density approximation, with spin. DFT starts from a learned potential's guess (PET-MAD or PET-OMat) where that lies near the starting structure, and from the starting structure too where the guess goes far. A few collinear magnetic orders are tried wherever a moment survives, and the relaxation keeps the starting symmetry unless such an order lowers it. All this is at 0 K, for perfectly ordered crystals, without zero-point energy, spin–orbit coupling, a Hubbard U or long-range dispersion forces.", "caveats": ["Its PAW files were made for PBE, and in tests two programs' LDA formation energies typically differed by 0.01 eV per atom, and by 0.02 in oxides."]}, "structure": {"cell": {"a": 2.885}, "sites": [["Ti", "1a", 0, 0, 0], ["Fe", "1b", 0.5, 0.5, 0.5]], "relaxed_in": "LDA", "starting_structure": "a measured one from the Crystallography Open Database", "before_relaxation": {"space_group": "Pm-3m", "cell": {"a": 2.976}, "sites": [["Ti", "1a", 0, 0, 0], ["Fe", "1b", 0.5, 0.5, 0.5]]}}, "values": {"volume_Å3_per_atom": 12.01, "density_g_per_cm3": 7.17, "formation_energy_eV_per_atom": -0.457, "band_gap_eV": 0.0, "magnetic_order": "none"}, "measured": ["Measured at an unlisted temperature: a = 2.976 Å (Ray et al., Metallurgical Transactions 3, 627, 1972; COD 1522778). The relaxed volume is 8.9% smaller."], "notes_on_the_results": {"notes": ["Relaxed TiFe: space group Pm-3m, 2 atoms in the primitive cell, 12.01 Å³ per atom, 7.17 g/cm³", "Neighbours: Ti has 8 Fe at 2.50 Å and 6 Ti at 2.89 Å. Fe has 8 Ti at 2.50 Å and 6 Fe at 2.89 Å.", "Formation energy: −0.457 eV per atom, from ω-Ti (space group P6/mmm; LDA puts this form 24 meV per atom lower than hcp Ti) and hcp Fe (space group P6_3/mmc; LDA puts this form 160 meV per atom lower than bcc Fe).", "Magnetism: no moments. No lower state came from starting with parallel or opposed spins.", "Band gap (LDA): none, so it is a metal. Its electrons could fill whole bands, but these overlap the next by at least 1.08 eV. The density of states at the Fermi level, averaged over about 0.1 eV, is 0.27 per eV per atom."]}, "run_times": {"this_calculation": ["LDA single point, 12 runs: from 1 s (2 atoms, 500 k-points, spin-polarised) to 14 s (2 atoms, 2,048 k-points, spin-polarised, light settings) on 4 vCPUs (Intel Xeon), summing to 73 s.", "LDA relaxation, 2 runs (2 atoms): 11 s (3,456 k-points, 4 steps) and 21 s (8,788 k-points, 2 steps) on 4 vCPUs (Intel Xeon).", "LDA single point with band energies (2 atoms, 2,048 k-points, bands at 288 k-points): 6 s on 4 vCPUs (Intel Xeon).", "Together these used 7.4 vCPU-minutes."]}}